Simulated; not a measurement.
{"formula": "BaCa(BO3)F", "space_group": "Cm", "property": "electric field gradients and quadrupole couplings", "method": {"name": "r²SCAN", "program": "dft", "known_error": "In our tests on 74 crystals, 83 quadrupole couplings of various elements lay typically 10% from the measured ones, and within 25% four times in five, though small ones can be far off."}, "notes": ["The gradients are for atoms at rest. Vzz is the tensor's principal value of largest size. A coupling is the size of eQVzz/h, for the isotope's tabulated quadrupole moment Q (Stone, IAEA, INDC(NDS)-0833, 2021). A site's number counts its element's sites in the structure's order.", "The remaining notes are on the crystal's structure and ground state.", "The gap in r²SCAN is typically 20 to 30% too narrow, by our tests."], "caution": "Some of these results are doubtful; see the notes after them.", "values": {"sites": {"Ba1": {"Vzz_1e21_V_per_m2": -11.3, "asymmetry": 0.08, "isotope": "137Ba", "quadrupole_coupling_size_MHz": 64.7, "highest_NQR_line_MHz": 32.4}, "Ba2": {"Vzz_1e21_V_per_m2": -11.2, "asymmetry": 0.78, "isotope": "137Ba", "quadrupole_coupling_size_MHz": 64.0, "highest_NQR_line_MHz": 35.1}, "Ca1": {"Vzz_1e21_V_per_m2": 2.0, "asymmetry": 0.85, "isotope": "43Ca", "quadrupole_coupling_size_MHz": 1.97, "highest_NQR_line_MHz": 0.389}, "Ca2": {"Vzz_1e21_V_per_m2": -1.54, "asymmetry": 0.48, "isotope": "43Ca", "quadrupole_coupling_size_MHz": 1.52, "highest_NQR_line_MHz": 0.317}, "B1": {"Vzz_1e21_V_per_m2": 2.69, "asymmetry": 0.0, "Vzz_axis": "at 89° to its shortest bond (to O)", "isotope": "11B", "quadrupole_coupling_size_MHz": 2.64, "highest_NQR_line_MHz": 1.32}, "B2": {"Vzz_1e21_V_per_m2": 2.68, "asymmetry": 0.02, "Vzz_axis": "along c", "isotope": "11B", "quadrupole_coupling_size_MHz": 2.63, "highest_NQR_line_MHz": 1.31}, "O1": {"Vzz_1e21_V_per_m2": -6.55, "asymmetry": 0.38, "isotope": "17O", "quadrupole_coupling_size_MHz": 4.06, "highest_NQR_line_MHz": 1.19}, "O2": {"Vzz_1e21_V_per_m2": -5.42, "asymmetry": 0.68, "isotope": "17O", "quadrupole_coupling_size_MHz": 3.36, "highest_NQR_line_MHz": 0.937}, "O3": {"Vzz_1e21_V_per_m2": -5.59, "asymmetry": 0.58, "isotope": "17O", "quadrupole_coupling_size_MHz": 3.46, "highest_NQR_line_MHz": 0.981}, "O4": {"Vzz_1e21_V_per_m2": -5.68, "asymmetry": 0.48, "isotope": "17O", "quadrupole_coupling_size_MHz": 3.51, "highest_NQR_line_MHz": 1.01}, "O5": {"Vzz_1e21_V_per_m2": -5.11, "asymmetry": 0.71, "isotope": "17O", "quadrupole_coupling_size_MHz": 3.16, "highest_NQR_line_MHz": 0.878}, "F1": {"Vzz_1e21_V_per_m2": 0.89, "asymmetry": 0.21}, "F2": {"Vzz_1e21_V_per_m2": 1.03, "asymmetry": 0.51}}}, "structure": {"cell": {"a": 8.765, "b": 15.895, "c": 4.416, "beta": 90.7}, "sites": [["Ba", "2a", 0, 0, 0], ["Ba", "4b", 0.0787, 0.3493, 0.9376], ["Ca", "2a", 0.3355, 0, 0.4915], ["Ca", "4b", 0.4087, 0.3056, 0.438], ["B", "2a", 0.7094, 0, 0.4642], ["B", "4b", 0.2192, 0.1629, 0.4529], ["O", "2a", 0.5911, 0, 0.6681], ["O", "4b", 0.1203, 0.0951, 0.4675], ["O", "4b", 0.1611, 0.244, 0.4469], ["O", "4b", 0.2696, 0.4252, 0.3634], ["O", "4b", 0.3756, 0.1508, 0.445], ["F", "2a", 0.3102, 0, 0.9904], ["F", "4b", 0.4001, 0.3069, 0.9365]], "relaxed_in": "r²SCAN", "starting_structure": "a calculated one from the Alexandria database"}, "ground_state": {"method": "r²SCAN", "program": "dft", "energy_above_hull_meV_per_atom": 7, "magnetic_order": "none"}, "notes_on_the_results": {"notes": ["By Löwdin's projections, B1's p orbital along the axis of Vzz holds 0.58 electrons, and the two across it 0.65 each on average; B2's p orbital along the axis of Vzz holds 0.55 electrons, and the two across it 0.65 each on average. These counts move charge from anions to cations, so they compare only between sites with like neighbours, and to about 0.03 electron. In our tests an imbalance of under 0.2 electron followed the gradient poorly.", "Where the asymmetry is near 1, Vzz's sign and axis say little."]}, "run_times": {"this_property": ["r²SCAN single point with electric field gradients (21 atoms, 144 k-points): 12 s on 16 vCPUs (AMD EPYC).", "r²SCAN single point (21 atoms, 144 k-points): 19 s on 16 vCPUs (AMD EPYC).", "Together these used 8.3 vCPU-minutes."]}}